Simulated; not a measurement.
{"formula": "BaZr2F10", "space_group": "C2/c", "property": "point defect", "of": {"defect": "La on Ba's site"}, "method": {"name": "r²SCAN supercell at one k-point, searched from several starting structures in PBEsol, corrected for its size, and set against HSE06's band edges", "program": "VASP 6.6.1, with our DFT code for the band edges and the permittivity, and pydefect 0.10.1 for the correction"}, "notes": ["Charges from +1 to −3 were calculated, in a supercell of 78 atoms whose images lie 11.5 Å apart. There, at one mean-value k-point, away from Γ, VASP relaxed 19 defect structures with PBEsol, and then, with r²SCAN, the best at each charge that the defect held. A relaxation stops, often at its first step in the second functional, once it is predicted to gain under 4 meV more in the first or 8 meV in the second, and that gain is counted. One that runs out of steps may have up to 50 meV left. The size correction (after Kumagai and Oba) uses a static permittivity of 7.5 to 8.8 by axis.", "Only the nearest neighbours are listed, so longer bonds may be left out.", "The remaining notes are on the crystal's structure and ground state.", "The gap of a halide in r²SCAN is typically 25 to 35% too narrow, by our tests."], "caution": "Some of these results are doubtful; see the notes after them.", "structure": {"cell": {"a": 6.074, "b": 15.644, "c": 8.779, "beta": 106.65}, "sites": [["Ba", "4e", 0, 0.0699, 0.25], ["Zr", "8f", 0.1874, 0.3447, 0.0972], ["F", "4e", 0, 0.2988, 0.25], ["F", "4e", 0, 0.7987, 0.25], ["F", "8f", 0.1121, 0.3602, 0.5636], ["F", "8f", 0.1487, 0.2068, 0.0701], ["F", "8f", 0.194, 0.0552, 1.0001], ["F", "8f", 0.2412, 0.4328, 0.2663]], "relaxed_in": "r²SCAN", "starting_structure": "a measured one from the Crystallography Open Database"}, "values": {"stable_charges": null, "transition_levels": null}, "ground_state": {"method": "r²SCAN", "program": "our DFT code", "energy_above_hull_meV_per_atom": 14, "magnetic_order": "none"}, "notes_on_the_results": {"notes": ["The band edges are HSE06's, by our DFT code, 8.3 eV apart. Aligned by the mean electrostatic potential, HSE06's valence-band top lies 1.04 eV below r²SCAN's, and its conduction-band bottom 0.49 eV above r²SCAN's, whose gap is 6.77 eV with the supercell's settings. Unless it is said below, a deep level stays put while those edges move, so its depth changes by that edge's shift.", "The defect's levels aren't settled, since at a charge of −3 a run didn't finish or didn't settle.", "The study goes on without counting those runs of the defect, so none of the numbers below is settled. That leaves no calculated state at a charge of −3, though one there may be stable. It may lie far lower, so any formation energy below may be far too high, and any charge beyond those that were calculated is a guess. As the Fermi level rises through the gap, the defect's charge goes from +1 to 0. (+1/0) lies 5.70 eV above the valence-band top and 2.59 eV below the conduction-band bottom: its electron traps itself on a single La (one with 10 F neighbours). That comes from the closed shell's own orbital, counted from the band edge, which avoids the self-interaction that spreads such a carrier. This level moves with that edge, so HSE06's shift is no part of its depth.", "At a charge of +1, it has 8 F at 2.43 to 2.61 Å, where Ba had 10 F at 2.69 to 2.95 Å (of which 2 F are now 3.17 Å away), and lies 0.3 Å off the site. At a charge of 0 the defect has the trapped electron. 100% of its orbital is on one La. The La's 10 bonds to F, of 2.43 to 3.17 Å, change by between −0.20 and +0.33 Å. The La moves 0.22 Å relative to those neighbours.", "Formation energy, not settled: −2.18 eV with the Fermi level in mid-gap (−6.33 eV at the valence-band top and −0.62 eV at the conduction-band bottom), under the conditions of growth that favour the defect most, with chemical potentials, counted from the elements at 0 K, of −2.86 eV for La and −3.05 eV for Ba, in equilibrium with elemental Zr, solid ZrF₄ from the Materials Project, solid BaZrF₆ from the Materials Project and solid LaF₃ from the Materials Project. Where the energy is below zero, the defect would form until it had moved the Fermi level. These energies put the crystal 14 meV per atom above its competing phases of other formulas, which is within the functional's error, so it is taken as level with them, which narrows the chemical potentials' range or fixes them.", "At a charge of 0 the defect can capture a hole from the valence-band top, which frees 5.70 eV. Its luminescence isn't settled, since its levels aren't, so these numbers are only for information. The atoms then move, by 5.5 amu^½ Å in mass-weighted distance, and give 1.60 eV to phonons, so the emission peaks at 4.11 eV. Of that relaxation, 0.56 eV is the correction for the cell's size, mostly for the ions' polarisation beyond it. The motion and its forces are only those within the cell. By the forces that set off that motion, the phonons' mean energy is 47 meV, and so the Huang–Rhys factor is 34. That makes the band 0.65 eV wide at half its height in the cold, and 0.76 eV at 300 K. The two states' parabolas cross 2.6 eV up, which is the classical barrier to capture without light. Any error in HSE06's gap passes into these energies.", "At a charge of −3 at least one starting structure didn't settle, or rearranged the whole cell, and is left out. Where La has a partly filled d or f shell, its levels are less sure, since r²SCAN misplaces such a shell. At a charge of −1 the extra electrons spread widely from each of the search's usual starting structures that settled in PBEsol, whose conduction band lies too low. A DX centre isn't ruled out.", "These further numbers aren't settled. A state at a charge of −2 isn't counted, since this method can't put a further, loosely held electron on the same footing as the trapped first one. If it is counted, then by r²SCAN's own states, at +1, 0, −1 and −2, without the trapped one, (0/−2) lies 0.07 eV below the conduction-band bottom. A carrier in a wide orbital is counted from its band edge there, and moves with it from r²SCAN to HSE06. The energy of so spread an electron depends on the cell. At its one k-point, the perfect crystal's lowest empty level lies 0.05 eV above the conduction-band bottom."], "on_the_method": {"known_error": "Twenty donors' levels were 0.15 eV from measured ones on average, but the seven deeper than 0.1 eV were 0.4 off and the worst 1.4; formation energies were 0.5 eV off for Schottky and Frenkel pairs, nearly all in halides, and a like calculation of neutral oxygen vacancies was 0.8 eV off."}}, "run_times": {"this_property": ["Our DFT code, r²SCAN single point (26 atoms, 24 k-points): 19 s on 4 vCPUs (AMD EPYC).", "Our DFT code, HSE06 single point with band energies (26 atoms, 12 k-points, bands at 2 k-points): 95 s on 16 vCPUs (AMD EPYC).", "Our DFT code, r²SCAN single point with band energies (26 atoms, 60 k-points, bands at 4 k-points): 10 s on 16 vCPUs (AMD EPYC).", "Our DFT code, r²SCAN DFPT Γ-point phonons, permittivity and Born charges with their ground state (26 atoms, 24 k-points, further k-points of its own for the field's response): 78 s on 16 vCPUs (AMD EPYC).", "pydefect, finite-size charge corrections, 25 runs: 2 to 3 s each on 4 vCPUs, summing to 57 s.", "Its runs, timed or not, include those on the perfect crystal, and any on an element, but not those behind its hull of competing phases."]}}